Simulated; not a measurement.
{"series": "The ions of ZrCl₃₋ₙ(OiPr)ₙ, in the gas", "what_changes": "the number of Cl ligands that OiPr replaces, n", "about": "These values are gathered from the members' own records, and the series may have further members that aren't given here. A pair of members is compared in the methods that have both. The methods disagree on it if two put it in opposite orders, each by more than any stated margin, and it's otherwise too close to tell if one is within that margin. Signs are counted likewise. A percentage is null where the mean size is within the margin. Agreement between methods doesn't show that they're right.", "quantities": [{"quantity": "the vertical ionisation energy, in eV", "methods_and_checks": ["Single points in PySCF, in a triple-zeta basis with diffuse functions (quadruple zeta for CCSD(T)), on ωB97X-D3(BJ) structures, with a shared spin–orbit shift and, unless the value is vertical, zero-point energy. A member may never have been made. The check that follows covers only the members that are marked as within it. On 24 measured vertical ionisation energies of transition metals' compounds (d⁰ and d¹⁰ halides and oxides, metallocenes and two carbonyls), ωB97M-V is off by a mean of 0.22 eV (2.3%), which passes the limit of 5% that was set beforehand, as do its trends."], "members": [{"member": "ZrCl3", "note": "It's within the check.", "ωB97M-V": 8.09, "PBE0-D3(BJ)": 8.06, "r²SCAN-D4": 8.0, "B2GP-PLYP-D3(BJ)": 8.03, "CCSD(T)": 8.08}, {"member": "ZrCl2(OiPr)", "ωB97M-V": 7.25, "PBE0-D3(BJ)": 7.23, "r²SCAN-D4": 7.18, "B2GP-PLYP-D3(BJ)": 7.18, "CCSD(T)": 7.25}, {"member": "Zr(OiPr)3", "ωB97M-V": 5.87, "PBE0-D3(BJ)": 5.87, "r²SCAN-D4": 5.87, "B2GP-PLYP-D3(BJ)": 5.79}], "agreement": {"margin": 0.05, "all methods": {"on_each_member's_sign": {"agree": 3, "disagree": 0}, "on_each_pair's_order": {"agree": 3, "disagree": 0}}, "PBE0-D3(BJ) against ωB97M-V": {"on_each_member's_sign": {"agree": 3, "disagree": 0}, "on_each_pair's_order": {"agree": 3, "disagree": 0}, "mean_difference": -0.0167, "mean_absolute_difference_as_percent_of_the_mean_size": 0.2, "mean_absolute_difference_in_changes_between_members_as_percent_of_their_mean_size": 1.4}, "r²SCAN-D4 against ωB97M-V": {"on_each_member's_sign": {"agree": 3, "disagree": 0}, "on_each_pair's_order": {"agree": 3, "disagree": 0}, "mean_difference": -0.0533, "mean_absolute_difference_as_percent_of_the_mean_size": 0.8, "mean_absolute_difference_in_changes_between_members_as_percent_of_their_mean_size": 4.1}, "B2GP-PLYP-D3(BJ) against ωB97M-V": {"on_each_member's_sign": {"agree": 3, "disagree": 0}, "on_each_pair's_order": {"agree": 3, "disagree": 0}, "mean_difference": -0.07, "mean_absolute_difference_as_percent_of_the_mean_size": 1.0, "mean_absolute_difference_in_changes_between_members_as_percent_of_their_mean_size": 0.9}, "CCSD(T) against ωB97M-V": {"on_each_member's_sign": {"agree": 2, "disagree": 0}, "on_each_pair's_order": {"agree": 1, "disagree": 0}, "mean_difference": -0.005, "mean_absolute_difference_as_percent_of_the_mean_size": 0.1, "mean_absolute_difference_in_changes_between_members_as_percent_of_their_mean_size": 1.2}}}, {"quantity": "the adiabatic ionisation energy, in eV", "methods_and_checks": ["Single points in PySCF, in a triple-zeta basis with diffuse functions (quadruple zeta for CCSD(T)), on ωB97X-D3(BJ) structures, with a shared spin–orbit shift and, unless the value is vertical, zero-point energy. A member may never have been made. Each ion has the lowest form that any start reached. Other isomers weren't searched for, and may lie lower. The check that follows covers only the members that are marked as within it. On 23 measured adiabatic ionisation energies of transition metals' compounds (small oxides, carbonyls, Cp compounds and three monofluorides), ωB97M-V is off by a mean of 0.22 eV (2.9%), which passes the limit of 5% that was set beforehand, as do its trends."], "members": [{"member": "ZrCl3", "ωB97M-V": 7.89, "PBE0-D3(BJ)": 7.81, "r²SCAN-D4": 7.77, "B2GP-PLYP-D3(BJ)": 7.83, "CCSD(T)": 7.88}, {"member": "ZrCl2(OiPr)", "ωB97M-V": 7.01, "PBE0-D3(BJ)": 6.94, "r²SCAN-D4": 6.91, "B2GP-PLYP-D3(BJ)": 6.93, "CCSD(T)": 7.01}, {"member": "Zr(OiPr)3", "ωB97M-V": 5.62, "PBE0-D3(BJ)": 5.58, "r²SCAN-D4": 5.59, "B2GP-PLYP-D3(BJ)": 5.55}], "agreement": {"margin": 0.05, "all methods": {"on_each_member's_sign": {"agree": 3, "disagree": 0}, "on_each_pair's_order": {"agree": 3, "disagree": 0}}, "PBE0-D3(BJ) against ωB97M-V": {"on_each_member's_sign": {"agree": 3, "disagree": 0}, "on_each_pair's_order": {"agree": 3, "disagree": 0}, "mean_difference": -0.0633, "mean_absolute_difference_as_percent_of_the_mean_size": 0.9, "mean_absolute_difference_in_changes_between_members_as_percent_of_their_mean_size": 1.8}, "r²SCAN-D4 against ωB97M-V": {"on_each_member's_sign": {"agree": 3, "disagree": 0}, "on_each_pair's_order": {"agree": 3, "disagree": 0}, "mean_difference": -0.0833, "mean_absolute_difference_as_percent_of_the_mean_size": 1.2, "mean_absolute_difference_in_changes_between_members_as_percent_of_their_mean_size": 4.0}, "B2GP-PLYP-D3(BJ) against ωB97M-V": {"on_each_member's_sign": {"agree": 3, "disagree": 0}, "on_each_pair's_order": {"agree": 3, "disagree": 0}, "mean_difference": -0.07, "mean_absolute_difference_as_percent_of_the_mean_size": 1.0, "mean_absolute_difference_in_changes_between_members_as_percent_of_their_mean_size": 0.9}, "CCSD(T) against ωB97M-V": {"on_each_member's_sign": {"agree": 2, "disagree": 0}, "on_each_pair's_order": {"agree": 1, "disagree": 0}, "mean_difference": -0.005, "mean_absolute_difference_as_percent_of_the_mean_size": 0.1, "mean_absolute_difference_in_changes_between_members_as_percent_of_their_mean_size": 1.1}}}, {"quantity": "the adiabatic electron affinity, in eV", "methods_and_checks": ["Single points in PySCF, in a triple-zeta basis with diffuse functions (quadruple zeta for CCSD(T)), on ωB97X-D3(BJ) structures, with a shared spin–orbit shift and, unless the value is vertical, zero-point energy. A member may never have been made. Each ion has the lowest form that any start reached. Other isomers weren't searched for, and may lie lower. The check that follows covers only the members that are marked as within it. On 36 measured adiabatic electron affinities of transition metals' compounds (mostly oxides and carbonyls, with only two halides), ωB97M-V is off by a mean of 0.20 eV (9.8%), which passes the limit of 12% that was set beforehand, as do its trends."], "members": [{"member": "ZrCl3", "note": "The methods disagree on the spin of ZrCl3⁻: the triplet is lower in PBE0-D3(BJ), by up to 0.02 eV. The relaxed ZrCl3⁻ is taken as the singlet in every method. In the reference determinant of B2GP-PLYP-D3(BJ), ZrCl3⁻ is a mixture of spins (⟨S²⟩ is 0.62, against 0.00 for a pure singlet), which makes B2GP-PLYP-D3(BJ) less sure.", "ωB97M-V": 1.42, "PBE0-D3(BJ)": 1.29, "r²SCAN-D4": 1.28, "B2GP-PLYP-D3(BJ)": 1.3, "CCSD(T)": 1.45}, {"member": "ZrCl2(OiPr)", "ωB97M-V": 0.94, "PBE0-D3(BJ)": 0.78, "r²SCAN-D4": 0.73, "B2GP-PLYP-D3(BJ)": 0.9, "CCSD(T)": 1.02}, {"member": "Zr(OiPr)3", "ωB97M-V": 0.28, "PBE0-D3(BJ)": 0.2, "r²SCAN-D4": 0.19, "B2GP-PLYP-D3(BJ)": 0.29}], "agreement": {"margin": 0.05, "all methods": {"on_each_member's_sign": {"agree": 3, "disagree": 0}, "on_each_pair's_order": {"agree": 3, "disagree": 0}}, "PBE0-D3(BJ) against ωB97M-V": {"on_each_member's_sign": {"agree": 3, "disagree": 0}, "on_each_pair's_order": {"agree": 3, "disagree": 0}, "mean_difference": -0.123, "mean_absolute_difference_as_percent_of_the_mean_size": 14.0, "mean_absolute_difference_in_changes_between_members_as_percent_of_their_mean_size": 7.0}, "r²SCAN-D4 against ωB97M-V": {"on_each_member's_sign": {"agree": 3, "disagree": 0}, "on_each_pair's_order": {"agree": 3, "disagree": 0}, "mean_difference": -0.147, "mean_absolute_difference_as_percent_of_the_mean_size": 16.7, "mean_absolute_difference_in_changes_between_members_as_percent_of_their_mean_size": 10.5}, "B2GP-PLYP-D3(BJ) against ωB97M-V": {"on_each_member's_sign": {"agree": 3, "disagree": 0}, "on_each_pair's_order": {"agree": 3, "disagree": 0}, "mean_difference": -0.05, "mean_absolute_difference_as_percent_of_the_mean_size": 6.4, "mean_absolute_difference_in_changes_between_members_as_percent_of_their_mean_size": 11.4}, "CCSD(T) against ωB97M-V": {"on_each_member's_sign": {"agree": 2, "disagree": 0}, "on_each_pair's_order": {"agree": 1, "disagree": 0}, "mean_difference": 0.055, "mean_absolute_difference_as_percent_of_the_mean_size": 4.7, "mean_absolute_difference_in_changes_between_members_as_percent_of_their_mean_size": 10.4}}}, {"quantity": "the peak of the total cross section for ionisation by electrons, in Å²", "methods_and_checks": ["The binary-encounter-Bethe (BEB) model, on PySCF's Hartree–Fock orbitals with its threshold moved to DFT's ionisation energy, or on G₀W₀'s levels from ωB97X-D3(BJ). Both have core potentials beyond Ne. On 1 measured peak cross section of a transition metal's compound, BEB on Hartree–Fock's levels is off by 0.30 Å² (2.0%), but that is too few to judge."], "members": [{"member": "ZrCl3", "BEB on Hartree–Fock's levels": 13.1, "BEB on G₀W₀'s levels": 14.7}, {"member": "ZrCl2(OiPr)", "BEB on Hartree–Fock's levels": 19.2, "BEB on G₀W₀'s levels": 21.9}, {"member": "Zr(OiPr)3", "BEB on Hartree–Fock's levels": 32.4, "BEB on G₀W₀'s levels": 37.5}], "agreement": {"BEB on G₀W₀'s levels against BEB on Hartree–Fock's levels": {"on_each_member's_sign": {"agree": 3, "disagree": 0}, "on_each_pair's_order": {"agree": 3, "disagree": 0}, "mean_difference": 3.13, "mean_absolute_difference_as_percent_of_the_mean_size": 14.5, "mean_absolute_difference_in_changes_between_members_as_percent_of_their_mean_size": 18.1}}}, {"quantity": "the mean static electronic polarisability, in Å³", "methods_and_checks": ["ωB97M-V without its VV10 term, in PySCF, with all electrons in x2c-TZVPPall and diffuse functions. The polarisability is the electronic part alone, from the dipole in small static fields. The check that follows covers only the members that are marked as within it. On 16 measured polarisabilities (of hydrides, halides, three metallocenes and OsO4), ωB97M-V is off by a mean of 0.31 Å³ (3.6%), which passes the limit of 6% that was set beforehand, as do its trends."], "members": [{"member": "ZrCl3", "ωB97M-V": 12.7}, {"member": "ZrCl2(OiPr)", "ωB97M-V": 17.4}, {"member": "Zr(OiPr)3", "ωB97M-V": 27.1}]}]}